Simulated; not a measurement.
{"formula": "Bi2ScS4Br", "space_group": "C2/m", "property": "spin–orbit splittings at the band edges", "method": {"name": "r²SCAN with spin–orbit coupling", "program": "dft", "known_error": "In our tests on 11 semiconductors with no atom heavier than tellurium, r²SCAN's split-off energies were typically 5% under the measured ones (in Carrier and Wei, arXiv:cond-mat/0403409), while its gaps are usually too narrow, and its spin splittings have had only one test against measurement (Sakano et al., arXiv:1205.3005)."}, "notes": ["The bands, and so the gap, were made self-consistent with spin–orbit coupling, with no atom moved.", "The crystal has an inversion, which with time reversal keeps every level twofold, so no band's spins are split.", "Coordinates of k are in the reciprocal axes of the conventional cell.", "The remaining notes are on the crystal's structure and ground state.", "Without spin–orbit coupling, the gap in r²SCAN+rVV10 of a compound of Pb, Bi or Po can be far wider than the real one, as it is in PbTe and Bi₂Te₃.", "With spin–orbit coupling a gap in r²SCAN+rVV10 is usually too narrow, so it needn't be nearer the real one than the gap without."], "structure": {"cell": {"a": 12.499, "b": 3.859, "c": 8.808, "beta": 115.72}, "sites": [["Bi", "4i", 0.2134, 0, 0.7383], ["Sc", "2a", 0, 0, 0], ["S", "4i", 0.1585, 0, 0.3097], ["S", "4i", 0.3819, 0, 0.0575], ["Br", "2d", 0, 0.5, 0.5]], "relaxed_in": "r²SCAN+rVV10", "starting_structure": "a calculated one, made by putting other elements into a structure from the Materials Project or the Crystallography Open Database and relaxing it with the learned potential PET-OMat"}, "values": {"r²SCAN_gap_without_the_coupling_eV": 2.17, "r²SCAN_gap_with_the_coupling_eV": 1.6, "valence_top_at": "Γ", "conduction_bottom_at": "zone-boundary point k = (1, 0, 0)", "valence_spin_splitting_meV": 0, "valence_spin_splitting_coefficient_α_eV_Å": 0, "conduction_spin_splitting_meV": 0, "conduction_spin_splitting_coefficient_α_eV_Å": 0}, "ground_state": {"method": "r²SCAN+rVV10", "program": "dft", "energy_above_hull_meV_per_atom": 1, "magnetic_order": "none"}, "notes_on_the_results": {"notes": ["Without the coupling, neither edge is a threefold level that lies clear of the other bands, so no split-off energy is given."]}, "run_times": {"this_property": ["r²SCAN single point, 2 runs (8 atoms): 10 s (54 k-points) and 29 s (240 k-points) on 4 vCPUs (Intel Xeon).", "r²SCAN single point with band energies, 2 runs (8 atoms, 54 k-points): 16 s (bands at 10 k-points) and 22 s (bands at 105 k-points) on 4 vCPUs (Intel Xeon).", "r²SCAN+SOC single point with band energies (8 atoms, 54 k-points, with a search for the band edges over many further k-points): 11 s on 16 vCPUs (Intel Xeon).", "Together these used 8.1 vCPU-minutes."]}}